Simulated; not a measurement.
{"formula": "CaPt3Al5", "space_group": "Cmcm", "property": "orbital make-up of the electronic states", "method": {"name": "r²SCAN, with Löwdin's projections of the states", "program": "our DFT code", "known_error": "In our tests on 61 crystals, our DFT code and VASP agreed within 0.05 eV on a centre and 1 point on a share nine times in ten, but another choice of orbitals often changes a share by 10 to 60% of itself, and typically moves a centre by 0.1 eV, or by 0.3 for an early metal's d and 0.7 for a metal's p."}, "notes": ["Our DFT code projects the states on free atoms' orbitals, made orthogonal by Löwdin's method, and our own script averages over energy, so counts and shares are approximate.", "A shell's centre is the mean energy of the middle 80% of its filled states, over all its element's atoms, and its marks are the means around their 10% and 90% points. Its count includes its share of the bonds, so a formally empty shell has one too.", "Energies are from the Fermi level, and states are counted down to −12 eV, or −17 for Al 3p. A shell may have gaps between its marks, so its centre is a mean and needn't be a level. Weight in a distant band can pull a mark far out, and the centre too.", "Densities of states are of both spins, and are converged to about 5%, except beside narrow peaks and in dips. Those at the Fermi level are averaged over about 0.1 eV, so beside a steep edge they take in its tail.", "The rest of the states lies in shells that aren't named, such as most elements' outer s, or in no orbital, as between the atoms. Most metals' empty p shells aren't projected on, so their neighbours' counts and shares take in part of that weight.", "The empty d shell of Ca is projected on for the shares, and not for the counts.", "The d shell of Ca is wide enough to take in part of the neighbours' states, so its weight at the Fermi level can be too high.", "These states are calculated without spin–orbit coupling, which would split Pt 5d."], "caution": "The crystal's structure or ground state is in some doubt; see the notes after the results.", "values": {"filled_shells": {"Pt 5d": {"electrons_per_atom": 9.1, "centre_eV": -4.16, "lower_mark_eV": -6.0, "upper_mark_eV": -2.5}, "Al 3p": {"electrons_per_atom": 2.3, "centre_eV": -3.95, "lower_mark_eV": -8.1, "upper_mark_eV": -0.6}}, "states_at_the_fermi_level_per_eV_per_atom": 0.35, "mean_states_per_eV_per_atom_in_ranges_from_the_fermi_level": {"−1.5 to 0 eV": 0.39, "−0.3 to 0 eV": 0.35, "0 to 0.3 eV": 0.34, "0 to 1.5 eV": 0.3}, "shares_at_the_fermi_level_percent": {"Al 3p": 50, "Pt 5d": 18, "Ca 3d": 11, "the rest": 21}, "states_at_the_fermi_level_per_eV_per_atom_of_its_element": {"Ca 3d": 0.35, "Pt 5d": 0.19, "Al 3p": 0.32}}, "structure": {"cell": {"a": 4.047, "b": 12.851, "c": 12.666}, "sites": [["Ca", "4c", 0, 0.1544, 0.25], ["Pt", "4c", 0, 0.875, 0.25], ["Pt", "8f", 0, 0.3899, 0.5427], ["Al", "4a", 0, 0, 0], ["Al", "8f", 0, 0.2014, 0.5633], ["Al", "8f", 0, 0.4396, 0.1483]], "relaxed_in": "r²SCAN", "starting_structure": "a calculated one from the Alexandria database"}, "ground_state": {"method": "r²SCAN", "program": "our DFT code", "energy_above_hull_meV_per_atom": 85, "magnetic_order": "none"}, "notes_on_the_results": {"notes": ["Within 1.5 eV of the Fermi level the density of states, per eV and atom and averaged over about 0.1 eV, is highest (0.44) at −0.85 eV. Within 1.5 eV of the Fermi level it is lowest (0.21) at the upper end of that range.", "The remaining notes are on the crystal's structure and ground state.", "The crystal lies 85 meV per atom above another structure of this formula, one built by analogy with a form of CePt₃Al₅, in space group Pnma."]}, "run_times": {"this_property": ["Our DFT code, r²SCAN single point with density of states, 2 runs (18 atoms, 243 k-points, 1,734-point k-mesh for the density of states): 90 s to 1.9 min each on 16 vCPUs (Intel Xeon).", "Of these, the runs added for the analysis of the shells (methods run: r²SCAN) used 31 vCPU-minutes.", "Of these, the runs added for the analysis of the Fermi level (methods run: r²SCAN) used 24 vCPU-minutes.", "A calculation may also rest on runs that weren't added for it."]}}